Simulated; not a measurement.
{"series": "SiH3Cl* → SiH3* + Cl* on IrSi(011)", "what_changes": "the layer that covers the face", "about": "These values are gathered from the members' own records, and the series may have further members that aren't given here. A pair of members is compared in the methods that have both. The methods disagree on it if two put it in opposite orders, each by more than any stated margin, and it's otherwise too close to tell if one is within that margin. Signs are counted likewise. A percentage is null where the mean size is within the margin. Agreement between methods doesn't show that they're right.", "quantities": [{"quantity": "the top above the free molecule, in eV", "methods_and_checks": ["Plane-wave PAW DFT. rev-vdW-DF2 made the structures and vibrations, from starts that learned potentials proposed, and r²SCAN+rVV10, optB88-vdW and RPBE are single points on those structures. optB88-vdW is close kin to rev-vdW-DF2, so their agreement shows little. RPBE has no dispersion, so it binds large fragments too weakly, to the slab and to each other. A star marks what is adsorbed. Energies are electronic, with no zero-point energy unless they say so. PET-MAD ran with D3 dispersion. A covered cell keeps its whole layer, and no barrier to getting through that is counted. Against 15 barriers of small molecules on Ru, Rh, Ir and NiAl, derived from measurements (three are those of functionals that match molecular beams, one of them RPBE), the mean absolute error was 0.41 eV (46% of the mean size) in rev-vdW-DF2, 0.50 (55%) in r²SCAN+rVV10, 0.35 (39%) in optB88-vdW and 0.16 (18%) in RPBE. On average rev-vdW-DF2 put the 7 from the gas 0.56 eV (77%) too low, the 5 splittings on the surface 0.29 eV (31%) too low and the 3 recombinations 0.28 eV (22%) too high. In rev-vdW-DF2, 29 differences between them of over 0.2 eV (0.87 on average) were 58% off, and 86% had the right sign. So rev-vdW-DF2 missed our pass mark (0.2 eV and 25%, with differences under 50% off and 85% right in sign). RPBE met it. Trends between faces are barely tested. No measured case had a halogen, a precursor or a large ligand, or was on Mo or a silicide. That check is of clean faces. Among spectators only two values were checked, water's binding among O on Ru and CO's barrier to burning among O on Rh (with 0.44 of a layer, against the measured 0.5), and the mean absolute error was 0.18 eV (20% of the mean size) in rev-vdW-DF2, 0.33 (37%) in r²SCAN+rVV10, 0.18 (21%) in optB88-vdW and 0.27 (30%) in RPBE. These are too few for a pass."], "members": [{"member": "CH2CHCH2*, 4 in the cell, or 2.5 a nm²", "note": "The saddle's mode hardly changes the reacting Si–Cl distance, so it's mainly another motion, such as a turn, a slide or an approach to the slab. Its own record lists doubts. ", "rev-vdW-DF2": 0.3, "r²SCAN+rVV10": 0.36, "optB88-vdW": 0.17, "RPBE": 1.16}, {"member": "PF3*, 7 in the cell, or 4.4 a nm²", "note": "On the lowest proposed path DFT couldn't converge this step's saddle, so the barrier is only an estimate, which may be too high or too low. Its own record lists doubts.", "rev-vdW-DF2": 0.22, "r²SCAN+rVV10": -0.17, "optB88-vdW": 0.33, "RPBE": 1.71}, {"member": "F*, 8 in the cell, or 5.1 a nm²", "note": "Its own record lists doubts.", "rev-vdW-DF2": 1.07, "r²SCAN+rVV10": 0.98, "optB88-vdW": 1.11, "RPBE": 2.21}, {"member": "Si*, 12 in the cell, or 7.6 a nm²", "note": "Its own record lists doubts.", "rev-vdW-DF2": 0.14, "r²SCAN+rVV10": 0.15, "optB88-vdW": 0.12, "RPBE": 0.91}, {"member": "Cl*, 14 in the cell, or 8.9 a nm²", "note": "Its own record lists doubts. ", "rev-vdW-DF2": 1.48, "r²SCAN+rVV10": 1.86, "optB88-vdW": 1.31, "RPBE": 3.02}], "agreement": {"margin": 0.05, "all methods but RPBE": {"on_each_member's_sign": {"agree": 4, "disagree": 1}, "on_each_pair's_order": {"agree": 7, "disagree": 2, "too_close_to_tell": 1}}, "all methods": {"on_each_member's_sign": {"agree": 4, "disagree": 1}, "on_each_pair's_order": {"agree": 7, "disagree": 2, "too_close_to_tell": 1}}, "r²SCAN+rVV10 against rev-vdW-DF2": {"on_each_member's_sign": {"agree": 4, "disagree": 1}, "on_each_pair's_order": {"agree": 9, "disagree": 1}, "mean_difference": -0.006, "mean_absolute_difference_as_percent_of_the_mean_size": 29.0, "mean_absolute_difference_in_changes_between_members_as_percent_of_their_mean_size": 47.9}, "optB88-vdW against rev-vdW-DF2": {"on_each_member's_sign": {"agree": 5, "disagree": 0}, "on_each_pair's_order": {"agree": 8, "disagree": 1, "too_close_to_tell": 1}, "mean_difference": -0.034, "mean_absolute_difference_as_percent_of_the_mean_size": 14.6, "mean_absolute_difference_in_changes_between_members_as_percent_of_their_mean_size": 20.7}, "RPBE against rev-vdW-DF2": {"on_each_member's_sign": {"agree": 5, "disagree": 0}, "on_each_pair's_order": {"agree": 9, "disagree": 1}, "mean_difference": 1.16, "mean_absolute_difference_as_percent_of_the_mean_size": 180.7, "mean_absolute_difference_in_changes_between_members_as_percent_of_their_mean_size": 61.5}}}]}